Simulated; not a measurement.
{"formula": "Bi4Te5S", "space_group": "Cm", "property": "Seebeck coefficient against doping and temperature", "of": {"carriers": "holes"}, "method": {"name": "Boltzmann equation at a constant relaxation time, on r²SCAN's bands with spin–orbit coupling and without rVV10", "program": "The DFT code and BoltzTraP2 26.3.1", "known_error": "In our tests on six undoped semimetals at 300 K, it had the wrong sign in four, and missed the measured coefficients by 9 to 177 μV/K. In later tests with the DFT code on ScAs and WSi₂, whose bands overlap by over 1 eV, it had the right signs, and missed their small coefficients by up to 7 μV/K. In our tests on 18 doped crystals with gaps under 1 eV in r²SCAN, it missed 76 measured coefficients by 24 μV/K in the median, and nine in ten by under 100. Our checks add no k-points between the lines that a note describes, so a value can occasionally be off by several times what they show, above all where many bands cross near an edge, as in a supercell."}, "notes": ["The undoped values hang on the gap, and the coefficient above all on the assumption that electrons and holes have the same relaxation time.", "Each mass is that of one parabolic band with as many holes and the same conductivity or Seebeck coefficient. Those are of the holes alone, and count the undoped crystal's own among them.", "The values without an axis are for grains of all orientations side by side. In so low a symmetry the axes are the conductivity's principal ones, which are found anew at each doping and temperature.", "While one sign of carrier conducts, the coefficient depends on how the relaxation time changes with energy, and not on its length. The second set of values has scattering in proportion to the density of states, which in doped crystals missed measurements by more, nearly always falling short, and sometimes had the wrong sign.", "The highest power factor is sought among the dopings of 10¹⁷ to 10²¹ per cm³ that give the coefficient the carriers' own sign, and leave the Fermi level within 0.5 eV of the gap.", "Doping only moves the Fermi level in the static crystal's bands, which is crude at 10²¹ per cm³. Phonon drag and polarons are left out, and whether the crystal can be so doped or so heated isn't calculated.", "The remaining notes are on the crystal's structure and ground state.", "Without spin–orbit coupling, the gap in r²SCAN+rVV10 of a compound of Pb, Bi or Po can be far wider than the real one, as it is in PbTe and Bi₂Te₃.", "With spin–orbit coupling a gap in r²SCAN+rVV10 is usually too narrow, so it needn't be nearer the real one than the gap without."], "caution": "Some of these results are doubtful; see the notes after them.", "structure": {"cell": {"a": 20.866, "b": 4.335, "c": 7.49, "beta": 97.09}, "sites": [["Bi", "2a", 0, 0, 0], ["Bi", "2a", 0.2017, 0, 0.4103], ["Bi", "2a", 0.4974, 0, 0.5204], ["Bi", "2a", 0.6968, 0, 0.9108], ["Te", "2a", 0.0997, 0, 0.7068], ["Te", "2a", 0.2827, 0, 0.0997], ["Te", "2a", 0.5962, 0, 0.21], ["Te", "2a", 0.7838, 0, 0.6107], ["Te", "2a", 0.9161, 0, 0.3146], ["S", "2a", 0.4359, 0, 0.8204]], "relaxed_in": "r²SCAN+rVV10", "starting_structure": "a calculated one, made by putting other elements into a structure from the Materials Project or the Crystallography Open Database and relaxing it with the learned potential PET-OMat"}, "values": {"net_doping_per_cm3": [1e+18, 1e+19, 1e+20, 1e+21], "seebeck_coefficient_microvolt_per_K": {"300 K": [23, 206, 134, 34], "600 K": [2, 46, 178, 72], "900 K": [2, 17, 130, 108]}, "seebeck_coefficient_with_scattering_by_density_of_states_microvolt_per_K": {"300 K": [-90, -72, 68, -16], "600 K": [-74, -74, -7, 1], "900 K": [-69, -69, -56, 9]}, "seebeck_coefficient_by_axis_microvolt_per_K": {"best conducting": {"300 K": [8, 199, 130, 28], "600 K": [-13, 29, 168, 60], "900 K": [-14, -1, 110, 93]}, "second": {"300 K": [11, 200, 131, 32], "600 K": [-23, 19, 166, 71], "900 K": [-25, -11, 105, 106]}, "third": {"300 K": [141, 248, 153, 50], "600 K": [214, 240, 232, 96], "900 K": [192, 206, 251, 137]}}, "conductivity_over_relaxation_time_1e18_per_ohm_m_s": {"300 K": [0.75, 1.1, 7.4, 42], "600 K": [3.2, 3.2, 6.7, 38], "900 K": [6.4, 6.3, 7.7, 35]}, "conductivity_over_relaxation_time_by_axis_1e18_per_ohm_m_s": {"best conducting": {"300 K": [1.1, 1.5, 10, 55], "600 K": [4.7, 4.6, 9.1, 48], "900 K": [9.2, 9.1, 10, 42]}, "second": {"300 K": [0.92, 1.3, 8.7, 43], "600 K": [4.1, 4.0, 7.7, 40], "900 K": [8.1, 8.0, 8.9, 36]}, "third": {"300 K": [0.24, 0.43, 3.2, 29], "600 K": [0.82, 0.95, 3.2, 27], "900 K": [1.9, 2.0, 3.7, 25]}}, "undoped_seebeck_coefficient_microvolt_per_K": {"300 K": -12, "600 K": -3, "900 K": 0}, "undoped_seebeck_coefficient_with_scattering_by_density_of_states_microvolt_per_K": {"300 K": -87, "600 K": -73, "900 K": -69}, "undoped_seebeck_coefficient_by_axis_microvolt_per_K": {"best conducting": {"300 K": -25, "600 K": -17, "900 K": -16}, "second": {"300 K": -25, "600 K": -28, "900 K": -26}, "third": {"300 K": 113, "600 K": 211, "900 K": 190}}, "undoped_conductivity_over_relaxation_time_1e18_per_ohm_m_s": {"300 K": 0.77, "600 K": 3.2, "900 K": 6.4}, "undoped_conductivity_over_relaxation_time_by_axis_1e18_per_ohm_m_s": {"best conducting": {"300 K": 1.1, "600 K": 4.7, "900 K": 9.2}, "second": {"300 K": 0.94, "600 K": 4.1, "900 K": 8.1}, "third": {"300 K": 0.23, "600 K": 0.8, "900 K": 1.9}}, "undoped_carriers_of_each_sign_per_cm3": {"300 K": 3e+18, "600 K": 1.8e+19, "900 K": 4.6e+19}, "fermi_level_below_the_valence_band_top_eV": {"300 K": [-0.04, -0.01, 0.06, 0.25], "600 K": [-0.08, -0.06, 0.03, 0.23], "900 K": [-0.11, -0.1, -0.03, 0.2]}, "conductivity_mass_in_electron_masses": {"300 K": [0.33, 0.33, 0.38, 0.67], "600 K": [0.43, 0.44, 0.46, 0.73], "900 K": [0.56, 0.56, 0.58, 0.82]}, "seebeck_mass_in_electron_masses": {"300 K": [1.1, 1.1, 1.1, 1.1], "600 K": [1.1, 1.1, 1.2, 1.2], "900 K": [1.2, 1.2, 1.2, 1.4]}, "highest_power_factor_over_relaxation_time_1e10_W_per_m_K2_s": {"300 K": 13, "600 K": 28, "900 K": 42}, "doping_at_that_power_factor_per_cm3": {"300 K": 9e+19, "600 K": 3e+20, "900 K": 7e+20}, "seebeck_coefficient_at_that_power_factor_microvolt_per_K": {"300 K": 144, "600 K": 136, "900 K": 128}, "gap_of_these_bands_eV": 0.02}, "ground_state": {"method": "r²SCAN+rVV10", "program": "dft", "energy_above_hull_meV_per_atom": 28, "magnetic_order": "none"}, "notes_on_the_results": {"notes": ["The undoped crystal's own electrons and holes change the coefficient by 10 μV/K or more up to 10¹⁹ per cm³ at 300 K, up to 10²⁰ at 600 K and up to 10²⁰ at 900 K, and the second set's often at heavier doping and lower temperature too. Those values hang on the gap, and on giving electrons and holes the same relaxation time. r²SCAN usually makes a gap too narrow. HSE06 gives these bands a gap of 0.04 eV.", "The bands have a gap of 0.02 eV, against a gap of 0.69 eV without spin–orbit coupling. A narrow gap or an overlap can change much with the method, and these results with it.", "Within 0.3 eV of their top, the valence bands have maxima at a point near k = (0.76, 0.07, 0.06) (4 valleys, with one spin), at a point near k = (0.38, 0, −0.06) (2 valleys, with one spin, 0.01 eV lower), at a point near k = (0.81, 0, −0.15) (2 valleys, with one spin, 0.02 eV lower), at a point near k = (0.67, 0, −0.13) (2 valleys, with one spin, 0.04 eV lower) and further off at other points. Here k is in the reciprocal axes of the conventional cell. Valleys with a barrier of under 15 meV between them count as one. Where the coupling parts the spins, a valley that is named for a point may lie beside it. Where two bands cross, the interpolation can make the crossing look like a valley.", "The sums count the calculated bands' states within 1.2 eV of the band edges, with BoltzTraP2's limit on the Fermi function's argument (fd._FD_XMAX) set to 60. For the second set, our script finds the mean squared velocity at each energy in bins of 0.005 meV, on up to eight randomly shifted k-meshes.", "BoltzTraP2 interpolated the bands from 1,630 k-points that symmetry leaves distinct, and misses further points near the edges by about 1 meV. The crystal's lattice planes lie up to 10.4 Å apart, so each k-point near a band edge was put on a line of 12 across the zone, at right angles to those planes. As a check, the sums were repeated with lines of half as many, and with a Fourier series that is smoother from one line to the next, and on a coarser mesh of the interpolated bands, each time with other random shifts. That changes the given tables of Seebeck coefficients and conductivities by 4% or less, with a coefficient's size taken as at least 86 μV/K and at most 500."]}, "run_times": {"this_property": ["r²SCAN single point, 2 runs (10 atoms): 9 s (36 k-points) and 18 s (135 k-points) on 4 vCPUs (AMD EPYC).", "r²SCAN single point with band energies (10 atoms, 80 k-points, bands at 114 k-points): 14 s on 16 vCPUs (AMD EPYC).", "r²SCAN single point with band energies (10 atoms, 80 k-points, bands at 5 k-points): 19 s on 4 vCPUs (AMD EPYC).", "r²SCAN+SOC single point with band energies, 9 runs (10 atoms, 60 k-points): from 62 s (bands at 40 k-points) to 12 min (bands at 230 k-points) on 16 vCPUs, summing to 38 min.", "BoltzTraP2, band interpolation and Boltzmann transport (10 atoms, 18 bands, 1,630 irreducible k-points): 2.2 min on 16 vCPUs (AMD EPYC).", "BoltzTraP2, band interpolation and Boltzmann transport, 3 runs (10 atoms, 18 bands): from 57 s (1,630 irreducible k-points) to 1.9 min (1,381 irreducible k-points) on 4 vCPUs (AMD EPYC), summing to 4.5 min.", "BoltzTraP2, band interpolation and search for valleys (10 atoms, 18 bands, 489 irreducible k-points): 27 s on 4 vCPUs (AMD EPYC).", "Together these used 11 vCPU-hours."]}}